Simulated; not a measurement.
{"material": "amorphous SiO₂/largely crystalline HfO₂ with an oxide layer of 75% Ga and 25% Pr", "family": "dipole layers between amorphous silica and largely crystalline hafnia", "design": {"dopant": "Ga", "codopant": "Pr", "share": 25}, "added_cations_1e14_per_cm2": {"Ga": 5.44, "Pr": 1.81}, "method": "Learned potentials made this structure. NEP89 quenched the two films, and PET-MAD relaxed them, and then, with every mass set to 25 u, melted the middle of the stack at 5000 K, held it at 3200 K for 4.5 ps, cooled it to 1400 K in 9 ps and then to 100 K, and relaxed it. r²SCAN in our DFT code at 500 eV (PAW, Γ point, dipole correction) then relaxed it for up to 12 steps, towards 0.12 eV/Å. Atoms tagged 0 stayed where the potentials put them, and those tagged 2 moved as one body. The undoped stacks' and crystalline oxides' values were calculated beforehand in our DFT code, with the same PAW files. A threshold shift is the vacuum step of a blank, which is the same stack with a layer of HfO₂, less this stack's. The learned potential is poor for open 4f shells, so it melted La in place of Pr, and only the DFT relaxation tells the two apart. There Pr is trivalent, with its 4f electrons held in the core, so their levels are left out of the gap.", "check_against_measurements": "This method missed its check: for six elements, differences between mean shifts were 0.32 V off, where 0.25 was allowed and predicting no change gives 0.44. That supports a large change's direction, and not its size. The other quantities are unchecked. No measured shift was compared for Ga. No measured shift was compared for Pr.", "limits": "There is no silicon channel, gate metal or fixed charge, and the layer was put at the interface by hand. The potentials have no explicit long-range electrostatics. PET-MAD's energies favour large dipoles more than r²SCAN's do, so it probably exaggerates differences between layers. The slab's free faces can set its gap. The melt's height is fixed by an assumed volume for each oxide, which the added thickness mostly repeats.", "note": "This is one small glass. Its step scatters from glass to glass by 0.6 to 1.2 V, depending on the layer, so only the mean of many is a prediction. A state's shares are as our DFT code divides it among the atoms, and another division would give other shares.", "caution": "Some of these results are doubtful; see the notes after them.", "zero_of_the_shifts": "The blank only adds HfO₂ to HfO₂, which should shift nothing, yet its vacuum step lies 0.26 ± 0.05 V from that of the stack with no layer, for an unknown cause. So the zero of these shifts is unsure by about that much, and those from the blank were mostly more negative than the measured ones. This layer's mean shift is negative from the blank and positive from the stack with no layer, so the calculation doesn't show which way it moves a threshold.", "threshold_shift_of_all_cells_V": {"mean": -0.034, "standard_error": 0.068, "cells": 127, "mean_from_the_stack_with_no_layer": 0.227}, "r2SCAN": {"vacuum_step_hafnia_less_silica_eV": -1.432, "slab_gap_eV": 4.092, "highest_filled_state_shares": {"Si": 0.0, "O": 0.95, "Hf": 0.03, "Ga": 0.01, "Pr": 0.0}, "lowest_empty_state_shares": {"Si": 0.0, "O": 0.39, "Hf": 0.61, "Ga": 0.0, "Pr": 0.0}, "threshold_shift_V": -0.543, "largest_force_left_eV_per_angstrom": 0.544, "dopants": {"Ga": {"effective_coordination_number": 4.08, "oxygen_bond_angstrom": 1.87, "share_of_its_oxygens_on_Si": 0.25, "share_of_its_oxygens_on_Hf": 0.7}, "Pr": {"effective_coordination_number": 4.58, "oxygen_bond_angstrom": 2.407, "share_of_its_oxygens_on_Si": 0.4, "share_of_its_oxygens_on_Hf": 0.7}}, "Si_O_Si_bridges": 43, "oxygens_on_one_Si": 10, "O_O_bonds": 0}, "structure_from_the_learned_potentials": {"cell_angstrom": [10.5, 10.5, 29.0], "elements": "Si Si O O O Si O Si Si O O Si O O Si O O O O O O Si O O Si Si Si Si O O O Si O O O O Si O Si O O O O O Si O O O Si O O Si O Si O O Si O O O Si O Si O O O O O Si O Si O O O O Hf O Hf O Hf O O Hf O Hf Hf O O Hf O O O Hf O Hf O Hf O O O Hf O Hf O Hf Hf O Hf O O O O O O O O O O O O Hf O O O O Hf Hf O O Hf O O O Hf Hf Hf O Hf O O Hf O O O Ga Ga O Ga O O O O Ga O Ga O O O O Ga O O Pr Pr", "tags": "01101100010001111011011010111101100111011111110010010011101000001100010021211111222212222112121221111122111221211121212122121212122221222111221111111111111111111111", "positions_angstrom": [[5.265, 9.789, 6.393], [7.504, 5.792, 9.437], [1.841, 0.942, 12.905], [4.364, 3.748, 6.798], [8.642, 5.412, 10.524], [4.066, 3.977, 15.118], [2.082, 4.79, 7.449], [4.171, 7.804, 8.407], [0.012, 1.104, 7.12], [3.461, 9.659, 12.131], [4.382, 6.175, 8.126], [0.307, 8.926, 6.129], [2.952, 1.602, 7.603], [6.756, 0.051, 13.602], [9.234, 8.462, 11.552], [8.051, 3.984, 13.242], [6.154, 6.007, 13.21], [5.263, 8.869, 7.771], [9.88, 3.47, 11.44], [8.964, 9.867, 12.225], [6.665, 4.502, 8.919], [3.908, 8.244, 11.544], [1.802, 2.939, 9.329], [0.81, 10.486, 6.232], [8.325, 0.266, 13.414], [8.231, 9.89, 6.366], [1.203, 6.88, 12.09], [6.577, 7.018, 12.007], [4.603, 3.588, 13.653], [2.438, 3.826, 12.315], [0.596, 0.721, 8.618], [6.182, 6.177, 14.839], [3.995, 2.727, 16.184], [3.448, 6.298, 5.757], [4.139, 8.991, 5.467], [8.112, 7.501, 12.256], [2.962, 0.637, 11.772], [7.244, 2.801, 10.833], [2.056, 1.378, 8.936], [2.792, 7.159, 12.033], [9.149, 8.33, 9.95], [0.694, 6.384, 13.537], [6.483, 6.604, 10.418], [3.615, 9.909, 15.376], [10.11, 4.768, 10.471], [4.127, 1.737, 11.91], [1.498, 8.148, 5.338], [10.365, 4.466, 8.925], [8.368, 3.007, 12.005], [6.758, 9.815, 5.707], [2.825, 8.132, 7.548], [5.991, 3.358, 9.891], [8.307, 6.558, 8.218], [2.994, 7.885, 5.94], [3.95, 8.146, 9.939], [2.596, 0.561, 10.191], [3.954, 3.342, 12.166], [8.932, 0.849, 6.757], [0.312, 8.201, 11.842], [9.318, 9.075, 5.439], [3.603, 5.219, 7.018], [0.397, 2.699, 7.01], [4.455, 2.186, 7.405], [5.073, 0.924, 6.568], [4.878, 3.948, 10.935], [0.765, 5.733, 11.026], [5.297, 2.321, 8.804], [10.45, 8.149, 7.547], [1.056, 3.74, 8.118], [5.397, 8.114, 12.127], [9.045, 8.014, 8.376], [8.076, 9.159, 7.798], [2.208, 5.628, 23.603], [0.175, 1.456, 17.593], [9.204, 5.628, 23.599], [1.893, 5.67, 16.931], [9.198, 6.91, 19.84], [3.957, 5.76, 19.426], [2.064, 1.86, 19.561], [7.67, 0.566, 19.53], [9.197, 2.819, 23.659], [2.202, 0.378, 23.609], [0.455, 1.67, 23.237], [0.459, 0.416, 21.653], [9.276, 3.002, 18.097], [9.21, 9.507, 22.139], [9.208, 0.379, 23.61], [0.454, 3.142, 21.85], [3.956, 6.918, 23.235], [7.285, 2.252, 18.431], [6.479, 2.726, 15.919], [5.705, 8.068, 23.662], [7.435, 5.859, 19.466], [5.701, 0.378, 23.595], [2.524, 8.991, 17.002], [7.463, 0.411, 21.652], [2.206, 4.256, 22.131], [7.435, 7.289, 18.022], [9.166, 4.292, 19.984], [5.741, 4.512, 19.436], [5.585, 3.235, 17.627], [4.488, 9.3, 17.907], [9.201, 4.253, 22.133], [7.442, 5.664, 21.653], [0.268, 5.471, 19.607], [3.841, 0.249, 19.424], [0.982, 9.773, 15.471], [5.699, 4.258, 22.135], [2.208, 2.82, 23.66], [0.353, 6.654, 18.027], [2.206, 8.07, 23.661], [2.012, 7.381, 15.826], [2.236, 9.678, 20.056], [4.534, 1.92, 18.586], [7.46, 8.388, 21.85], [1.472, 1.926, 15.423], [5.701, 5.626, 23.613], [9.238, 9.652, 19.938], [3.944, 0.409, 21.648], [2.553, 4.597, 15.236], [5.706, 9.5, 22.132], [5.698, 2.818, 23.66], [3.027, 7.012, 18.137], [3.957, 8.385, 21.842], [5.607, 7.046, 19.694], [3.951, 1.669, 23.229], [2.311, 2.443, 17.614], [3.953, 3.132, 21.834], [8.239, 4.836, 17.778], [7.455, 6.918, 23.237], [0.459, 8.388, 21.84], [0.46, 5.666, 21.648], [7.448, 3.138, 21.84], [0.621, 0.387, 19.405], [0.458, 6.922, 23.231], [2.207, 9.506, 22.133], [3.96, 5.662, 21.651], [9.343, 8.273, 18.3], [6.049, 7.68, 15.332], [2.57, 0.417, 17.686], [7.451, 1.672, 23.231], [9.211, 8.068, 23.662], [3.463, 4.419, 17.892], [2.186, 4.987, 20.097], [6.041, 8.531, 18.632], [7.808, 3.499, 15.001], [0.576, 9.283, 18.045], [2.25, 0.349, 14.597], [5.785, 9.981, 19.996], [9.335, 7.762, 16.14], [9.402, 1.637, 19.656], [0.747, 4.011, 18.019], [0.331, 7.375, 15.086], [9.285, 2.872, 15.954], [8.912, 5.947, 16.441], [8.944, 0.17, 14.922], [7.591, 5.434, 15.285], [8.797, 1.695, 12.817], [5.081, 5.183, 15.614], [10.378, 0.866, 15.827], [7.52, 9.783, 17.965], [0.071, 5.445, 15.744], [5.979, 9.94, 15.572], [0.762, 3.768, 13.842]]}, "structure_after_r2SCAN": {"cell_angstrom": [10.5, 10.5, 29.0], "elements": "Si Si O O O Si O Si Si O O Si O O Si O O O O O O Si O O Si Si Si Si O O O Si O O O O Si O Si O O O O O Si O O O Si O O Si O Si O O Si O O O Si O Si O O O O O Si O Si O O O O Hf O Hf O Hf O O Hf O Hf Hf O O Hf O O O Hf O Hf O Hf O O O Hf O Hf O Hf Hf O Hf O O O O O O O O O O O O Hf O O O O Hf Hf O O Hf O O O Hf Hf Hf O Hf O O Hf O O O Ga Ga O Ga O O O O Ga O Ga O O O O Ga O O Pr Pr", "tags": "01101100010001111011011010111101100111011111110010010011101000001100010021211111222212222112121221111122111221211121212122121212122221222111221111111111111111111111", "positions_angstrom": [[5.265, 9.789, 6.393], [7.564, 5.753, 9.448], [2.024, 0.88, 12.854], [4.364, 3.748, 6.798], [8.712, 5.349, 10.536], [4.45, 3.679, 15.029], [2.082, 4.79, 7.449], [4.171, 7.804, 8.407], [0.012, 1.104, 7.12], [3.497, 9.54, 12.097], [4.382, 6.175, 8.126], [0.307, 8.926, 6.129], [2.952, 1.602, 7.603], [7.027, -0.42, 13.475], [9.424, 8.328, 11.504], [8.073, 3.782, 13.118], [6.357, 5.942, 13.239], [5.263, 8.869, 7.771], [9.919, 3.259, 11.348], [9.451, 9.693, 12.295], [6.665, 4.502, 8.919], [3.989, 8.118, 11.549], [1.8, 2.933, 9.335], [0.81, 10.486, 6.232], [8.55, 0.025, 13.349], [8.231, 9.89, 6.366], [1.328, 6.709, 12.058], [6.702, 6.967, 12.027], [4.973, 3.284, 13.57], [2.706, 3.666, 12.337], [0.596, 0.721, 8.618], [6.495, 6.006, 14.864], [4.323, 2.415, 16.07], [3.448, 6.298, 5.757], [4.139, 8.991, 5.467], [8.233, 7.478, 12.247], [3.087, 0.537, 11.68], [7.34, 2.64, 10.684], [2.056, 1.378, 8.936], [2.922, 6.98, 12.008], [9.125, 8.365, 9.935], [0.785, 6.464, 13.548], [6.575, 6.575, 10.441], [3.864, 9.646, 15.267], [10.148, 4.629, 10.501], [4.315, 1.572, 11.769], [1.498, 8.148, 5.338], [10.365, 4.466, 8.925], [8.415, 2.805, 11.901], [6.758, 9.815, 5.707], [2.825, 8.132, 7.548], [6.076, 3.3, 9.85], [8.307, 6.558, 8.218], [2.994, 7.885, 5.94], [4.006, 8.113, 9.945], [2.636, 0.505, 10.132], [4.193, 3.167, 12.134], [8.932, 0.849, 6.757], [0.494, 7.954, 11.516], [9.318, 9.075, 5.439], [3.603, 5.219, 7.018], [0.397, 2.699, 7.01], [4.455, 2.186, 7.405], [5.073, 0.924, 6.568], [5.044, 3.893, 10.948], [0.866, 5.415, 11.192], [5.297, 2.321, 8.804], [10.45, 8.149, 7.547], [1.056, 3.74, 8.118], [5.464, 8.002, 12.155], [9.045, 8.014, 8.376], [8.076, 9.159, 7.798], [2.608, 5.311, 23.432], [0.462, 1.158, 17.428], [9.603, 5.311, 23.429], [2.285, 5.438, 16.704], [9.68, 6.554, 19.769], [4.358, 5.479, 19.26], [2.444, 1.573, 19.419], [8.027, 0.322, 19.338], [9.596, 2.501, 23.488], [2.602, 0.06, 23.438], [0.854, 1.352, 23.066], [0.858, 0.099, 21.483], [9.616, 2.76, 17.94], [9.61, 9.19, 21.969], [9.608, 0.062, 23.44], [0.854, 2.825, 21.68], [4.355, 6.6, 23.064], [7.68, 2.094, 18.334], [6.79, 2.439, 15.808], [6.105, 7.75, 23.492], [7.851, 5.654, 19.333], [6.101, 0.06, 23.425], [2.989, 8.687, 16.992], [7.863, 0.093, 21.482], [2.606, 3.938, 21.961], [7.942, 7.249, 18.082], [9.558, 3.958, 19.834], [6.155, 4.272, 19.266], [5.934, 2.976, 17.53], [4.844, 9.054, 17.811], [9.601, 3.936, 21.963], [7.841, 5.347, 21.482], [0.692, 5.09, 19.451], [4.212, 0.003, 19.308], [1.127, 9.511, 15.086], [6.098, 3.94, 21.965], [2.608, 2.503, 23.489], [0.854, 6.356, 17.945], [2.605, 7.753, 23.49], [2.337, 7.213, 15.72], [2.612, 9.376, 19.882], [4.975, 1.625, 18.493], [7.86, 8.071, 21.68], [1.765, 1.628, 15.334], [6.1, 5.308, 23.443], [9.591, 9.354, 19.692], [4.343, 0.091, 21.477], [2.942, 4.303, 15.081], [6.106, 9.182, 21.961], [6.098, 2.501, 23.489], [3.462, 6.748, 17.964], [4.356, 8.067, 21.672], [5.989, 6.777, 19.493], [4.35, 1.351, 23.058], [2.648, 2.183, 17.463], [4.352, 2.815, 21.664], [8.742, 4.725, 17.656], [7.854, 6.6, 23.066], [0.858, 8.071, 21.67], [0.86, 5.348, 21.477], [7.848, 2.821, 21.67], [0.989, 0.12, 19.232], [0.858, 6.604, 23.06], [2.607, 9.189, 21.963], [4.36, 5.344, 21.481], [9.917, 7.86, 18.217], [6.334, 7.454, 15.495], [2.934, 0.163, 17.546], [7.851, 1.354, 23.06], [9.61, 7.75, 23.492], [3.86, 4.142, 17.742], [2.608, 4.66, 19.939], [6.439, 8.322, 18.482], [8.047, 3.295, 14.875], [1.028, 9.019, 17.836], [2.553, 0.097, 14.445], [6.16, 9.68, 19.885], [9.781, 7.472, 16.101], [9.781, 1.352, 19.5], [1.146, 3.687, 17.882], [0.723, 7.701, 14.927], [9.567, 2.776, 15.791], [9.432, 5.634, 16.17], [9.134, 0.076, 14.876], [7.928, 5.244, 15.193], [8.791, 1.476, 12.689], [5.445, 4.892, 15.569], [10.651, 0.596, 15.686], [7.567, 9.786, 17.705], [0.566, 5.059, 15.629], [6.252, 9.787, 15.556], [1.028, 3.527, 13.831]]}, "notes_on_the_results": {"known_limit": "Where our DFT code holds a lanthanide's 4f shell in the core, it uses pslibrary's PAW files with an added f projector. That projector was set by agreement with VASP, so a repeat in VASP isn't wholly independent. "}, "run_times": ["melt and quench of 2 cells with the learned potential PET-MAD, 64 runs (164 atoms): 2,189 to 5,315 s each on 4 vCPUs (AMD EPYC, Intel Xeon).", "r²SCAN relaxation in our DFT code, 127 runs (164 atoms): 112 to 1,288 s each on 16 vCPUs (AMD EPYC, Intel Xeon).", "HSE06 single point in our DFT code, 4 runs (164 atoms): 423 to 804 s each on 16 vCPUs (AMD EPYC, Intel Xeon).", "r²SCAN relaxation in our DFT code (164 atoms): 599 s on 16 vCPUs (AMD EPYC)."]}